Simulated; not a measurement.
{"material": "amorphous SiO₂/largely crystalline HfO₂ with an oxide layer of 50% Ge and 50% La", "family": "dipole layers between amorphous silica and largely crystalline hafnia", "design": {"dopant": "Ge", "codopant": "La", "share": 50}, "added_cations_1e14_per_cm2": {"Ge": 3.63, "La": 3.63}, "method": "Learned potentials made this structure. NEP89 quenched the two films, and PET-MAD relaxed them, and then, with every mass set to 25 u, melted the middle of the stack at 5000 K, held it at 3200 K for 4.5 ps, cooled it to 1400 K in 9 ps and then to 100 K, and relaxed it. r²SCAN at 500 eV (PAW, Γ point, dipole correction) then relaxed it for up to 12 steps, towards 0.12 eV/Å. Atoms tagged 0 stayed where the potentials put them, and those tagged 2 moved as one body. The undoped stacks' and crystalline oxides' values were calculated beforehand in the DFT code, with the same PAW files. A threshold shift is the vacuum step of a blank, which is the same stack with a layer of HfO₂, less this stack's.", "check_against_measurements": "This method missed its check: for six elements, differences between mean shifts were 0.32 V off, where 0.25 was allowed and predicting no change gives 0.44. That supports a large change's direction, and not its size. The other quantities are unchecked. No measured shift was compared for Ge.", "limits": "There is no silicon channel, gate metal or fixed charge, and the layer was put at the interface by hand. The potentials have no explicit long-range electrostatics. PET-MAD's energies favour large dipoles more than r²SCAN's do, so it probably exaggerates differences between layers. The slab's free faces can set its gap. The melt's height is fixed by an assumed volume for each oxide, which the added thickness mostly repeats.", "note": "This is one small glass. Its step scatters from glass to glass by 0.6 to 1.2 V, depending on the layer, so only the mean of many is a prediction. A state's shares are as the DFT code divides it among the atoms, and another division would give other shares.", "zero_of_the_shifts": "The blank only adds HfO₂ to HfO₂, which should shift nothing, yet its vacuum step lies 0.26 ± 0.05 V from that of the stack with no layer, for an unknown cause. So the zero of these shifts is unsure by about that much, and those from the blank were mostly more negative than the measured ones.", "threshold_shift_of_all_cells_V": {"mean": -0.325, "standard_error": 0.071, "cells": 128, "mean_from_the_stack_with_no_layer": -0.06}, "r2SCAN": {"vacuum_step_hafnia_less_silica_eV": -0.125, "slab_gap_eV": 3.439, "highest_filled_state_shares": {"O": 0.94, "Si": 0.0, "Hf": 0.06, "Ge": 0.0, "La": 0.0}, "lowest_empty_state_shares": {"O": 0.08, "Si": 0.01, "Hf": 0.0, "Ge": 0.02, "La": 0.89}, "threshold_shift_V": -0.329, "largest_force_left_eV_per_angstrom": 2.086, "dopants": {"Ge": {"effective_coordination_number": 4.19, "oxygen_bond_angstrom": 1.769, "share_of_its_oxygens_on_Si": 0.33, "share_of_its_oxygens_on_Hf": 0.53}, "La": {"effective_coordination_number": 5.1, "oxygen_bond_angstrom": 2.416, "share_of_its_oxygens_on_Si": 0.52, "share_of_its_oxygens_on_Hf": 0.57}}, "Si_O_Si_bridges": 40, "oxygens_on_one_Si": 16, "O_O_bonds": 0}, "structure_from_the_learned_potentials": {"cell_angstrom": [10.5, 10.5, 30.0], "elements": "O O Si Si Si O O O Si O O Si O O Si O Si O Si Si O O O O O Si O Si O O O O Si O Si Si O O Si O O O O Si O O O O O O Si O O Si O O O O O O Si O Si O Si Si O O O Si Si O O O O O O O Hf O O Hf O Hf O Hf Hf O Hf O Hf Hf O O Hf O O O Hf O O O O O O Hf O O Hf O O Hf O O Hf O Hf O Hf O Hf Hf Hf O Hf O Hf O O O Hf O O O O O O O O O Hf O O Hf O Ge O Ge O O O O O O La La O O Ge O Ge O O La O La", "tags": "1110001110011001101110100001111000000010001001111010111100111110101110002211112111212211122112112221222112211121111121111221221112121211221111121111111111111111111111", "positions_angstrom": [[1.584, 10.398, 10.485], [9.415, 0.64, 11.027], [0.875, 6.508, 11.167], [5.177, 0.056, 7.11], [10.236, 8.836, 7.496], [8.065, 0.122, 8.81], [5.835, 4.842, 12.815], [1.846, 8.899, 14.936], [6.077, 0.55, 12.883], [1.141, 4.42, 7.89], [4.697, 5.555, 5.93], [9.302, 0.669, 12.646], [9.533, 4.848, 13.945], [2.021, 5.082, 5.525], [1.091, 3.98, 6.324], [1.826, 7.824, 11.31], [3.22, 4.794, 15.705], [6.965, 6.523, 7.073], [9.039, 10.0, 9.929], [4.87, 4.793, 9.748], [0.97, 6.188, 9.604], [5.476, 10.496, 8.673], [8.098, 6.718, 9.49], [4.266, 1.364, 6.711], [8.49, 2.088, 7.081], [3.159, 6.142, 6.056], [2.283, 10.496, 5.74], [4.842, 10.478, 10.147], [1.514, 5.492, 12.218], [1.63, 2.516, 10.724], [5.263, 6.124, 10.602], [9.384, 10.019, 6.7], [2.674, 8.983, 6.254], [4.204, 9.258, 6.831], [2.622, 1.268, 6.724], [8.585, 3.684, 6.737], [8.774, 4.814, 7.917], [2.877, 6.382, 7.643], [2.235, 1.297, 9.906], [6.706, 0.15, 6.504], [2.934, 7.616, 5.372], [1.292, 8.655, 7.085], [8.244, 6.351, 15.935], [8.154, 0.487, 7.231], [1.854, 2.555, 6.145], [8.299, 8.905, 10.857], [3.246, 4.766, 9.612], [7.745, 0.411, 13.177], [5.468, 3.531, 10.6], [9.471, 7.399, 7.304], [6.144, 3.447, 12.072], [7.084, 4.106, 6.146], [7.396, 6.796, 12.06], [9.604, 5.63, 15.422], [5.929, 0.032, 11.341], [5.04, 7.351, 13.006], [10.009, 3.853, 5.89], [5.543, 4.683, 8.293], [3.919, 9.135, 10.353], [9.863, 6.881, 11.51], [8.422, 7.305, 10.945], [7.781, 3.374, 12.065], [2.507, 9.27, 11.13], [2.164, 1.002, 8.283], [5.85, 6.323, 12.126], [2.068, 5.464, 8.706], [9.842, 2.148, 13.193], [3.831, 1.235, 10.302], [5.615, 2.132, 12.854], [8.352, 6.4, 7.936], [6.032, 5.204, 6.82], [10.206, 9.215, 9.077], [9.364, 3.296, 22.984], [1.858, 10.157, 22.365], [10.003, 1.849, 21.069], [4.289, 0.939, 17.64], [9.892, 6.707, 19.025], [2.918, 6.4, 15.843], [3.301, 8.557, 22.814], [6.449, 0.59, 16.069], [7.578, 3.823, 20.44], [6.085, 7.388, 20.579], [9.942, 8.641, 24.628], [5.823, 3.559, 21.636], [1.889, 1.562, 24.29], [3.07, 1.521, 22.627], [8.867, 8.478, 19.279], [5.047, 5.628, 21.699], [4.634, 10.192, 16.052], [4.118, 3.339, 22.78], [8.675, 1.378, 22.779], [0.713, 0.091, 20.645], [1.896, 3.843, 15.805], [6.799, 4.713, 23.524], [5.981, 10.429, 21.679], [9.103, 0.689, 15.863], [9.755, 6.991, 22.743], [7.201, 7.704, 24.555], [5.926, 6.577, 23.603], [3.224, 8.966, 17.125], [9.869, 10.132, 22.488], [1.493, 3.513, 22.49], [1.97, 8.609, 24.444], [6.768, 2.134, 22.626], [9.692, 0.318, 19.105], [0.615, 6.883, 24.204], [1.712, 6.772, 22.505], [2.065, 1.819, 20.824], [3.689, 5.086, 18.91], [7.819, 2.515, 17.725], [1.881, 4.988, 24.513], [3.591, 1.713, 19.27], [10.082, 3.429, 18.931], [4.673, 1.414, 20.963], [1.603, 7.759, 16.664], [5.647, 8.582, 16.262], [8.708, 5.2, 22.745], [2.745, 9.638, 12.686], [0.875, 3.557, 20.534], [0.162, 8.673, 20.41], [0.965, 6.806, 20.436], [3.012, 5.133, 22.804], [0.501, 3.345, 24.184], [2.834, 8.065, 20.897], [8.371, 8.5, 23.15], [9.884, 1.38, 24.472], [3.554, 8.644, 19.095], [10.24, 5.129, 21.112], [7.738, 8.835, 20.954], [7.368, 10.294, 23.148], [0.759, 3.114, 17.229], [9.905, 5.171, 24.525], [7.382, 0.882, 20.542], [5.385, 8.348, 22.366], [7.401, 6.71, 22.096], [2.098, 6.916, 18.597], [3.93, 6.724, 23.865], [4.296, 10.481, 23.052], [5.225, 10.283, 13.997], [4.694, 6.777, 19.164], [8.466, 2.122, 19.615], [2.432, 10.356, 19.468], [2.189, 3.331, 18.698], [0.676, 10.23, 24.078], [7.63, 2.997, 14.949], [8.644, 3.398, 13.588], [3.533, 4.642, 14.125], [9.923, 10.49, 17.326], [4.709, 3.594, 19.712], [5.254, 9.252, 19.99], [7.349, 7.107, 19.044], [4.126, 4.53, 17.024], [0.304, 6.688, 15.434], [8.332, 9.377, 17.549], [2.936, 7.036, 13.57], [1.93, 3.216, 12.935], [2.04, 1.303, 14.236], [9.828, 4.411, 16.513], [7.693, 1.733, 16.172], [0.273, 8.979, 17.446], [1.525, 10.227, 13.862], [10.326, 10.077, 13.306], [2.363, 5.098, 20.611], [8.278, 5.18, 18.254], [0.743, 1.202, 17.147], [7.594, 8.702, 15.464]]}, "structure_after_r2SCAN": {"cell_angstrom": [10.5, 10.5, 30.0], "elements": "O O Si Si Si O O O Si O O Si O O Si O Si O Si Si O O O O O Si O Si O O O O Si O Si Si O O Si O O O O Si O O O O O O Si O O Si O O O O O O Si O Si O Si Si O O O Si Si O O O O O O O Hf O O Hf O Hf O Hf Hf O Hf O Hf Hf O O Hf O O O Hf O O O O O O Hf O O Hf O O Hf O O Hf O Hf O Hf O Hf Hf Hf O Hf O Hf O O O Hf O O O O O O O O O Hf O O Hf O Ge O Ge O O O O O O La La O O Ge O Ge O O La O La", "tags": "1110001110011001101110100001111000000010001001111010111100111110101110002211112111212211122112112221222112211121111121111221221112121211221111121111111111111111111111", "positions_angstrom": [[1.645, 10.216, 10.418], [9.554, 0.76, 10.878], [0.88, 6.438, 11.23], [5.177, 0.056, 7.11], [10.236, 8.836, 7.496], [8.065, 0.122, 8.81], [5.695, 4.806, 12.787], [1.575, 8.592, 14.728], [6.282, 0.552, 12.73], [1.141, 4.42, 7.89], [4.697, 5.555, 5.93], [9.457, 0.919, 12.484], [9.102, 5.054, 13.938], [2.021, 5.082, 5.525], [1.091, 3.98, 6.324], [1.839, 7.755, 11.501], [2.585, 4.733, 15.863], [6.965, 6.523, 7.073], [9.074, 10.038, 9.918], [4.837, 4.797, 9.729], [1.027, 6.224, 9.645], [5.476, 10.496, 8.673], [8.099, 6.777, 9.481], [4.266, 1.364, 6.711], [8.49, 2.088, 7.081], [3.159, 6.142, 6.056], [2.283, 10.496, 5.74], [4.874, 10.423, 10.147], [1.49, 5.319, 12.215], [1.608, 2.322, 10.854], [5.225, 6.127, 10.594], [9.384, 10.019, 6.7], [2.674, 8.983, 6.254], [4.204, 9.258, 6.831], [2.622, 1.268, 6.724], [8.585, 3.684, 6.737], [8.774, 4.814, 7.917], [2.877, 6.382, 7.643], [2.243, 1.179, 9.938], [6.706, 0.15, 6.504], [2.934, 7.616, 5.372], [1.292, 8.655, 7.085], [7.397, 6.314, 15.838], [8.154, 0.487, 7.231], [1.854, 2.555, 6.145], [8.437, 8.935, 10.929], [3.218, 4.742, 9.602], [7.925, 0.682, 12.923], [5.386, 3.528, 10.563], [9.471, 7.399, 7.304], [6.064, 3.423, 12.017], [7.084, 4.106, 6.146], [7.323, 6.846, 12.032], [8.893, 5.838, 15.381], [6.073, 0.022, 11.209], [4.993, 7.284, 13.076], [10.009, 3.853, 5.89], [5.543, 4.683, 8.293], [4.007, 9.041, 10.431], [9.846, 6.774, 11.519], [8.427, 7.318, 10.959], [7.694, 3.436, 11.972], [2.579, 9.175, 11.184], [2.164, 1.002, 8.283], [5.802, 6.303, 12.128], [2.068, 5.464, 8.706], [9.894, 2.41, 13.11], [3.828, 1.14, 10.34], [5.591, 2.066, 12.742], [8.352, 6.4, 7.936], [6.032, 5.204, 6.82], [10.206, 9.215, 9.077], [8.497, 3.497, 23.009], [0.991, 10.358, 22.391], [9.082, 2.023, 21.046], [3.58, 1.007, 17.959], [9.102, 6.914, 19.01], [2.097, 6.292, 15.923], [2.433, 8.758, 22.839], [5.039, 1.71, 15.678], [6.693, 3.947, 20.363], [5.176, 7.567, 20.631], [9.075, 8.842, 24.654], [4.965, 3.764, 21.66], [1.021, 1.763, 24.316], [2.202, 1.722, 22.653], [7.97, 8.588, 19.403], [4.171, 5.847, 21.723], [3.746, 10.726, 16.144], [3.25, 3.54, 22.805], [7.808, 1.579, 22.805], [-0.185, 0.284, 20.658], [1.325, 3.691, 15.768], [5.932, 4.914, 23.55], [5.133, 10.615, 21.699], [7.782, 0.561, 15.873], [8.888, 7.192, 22.768], [6.334, 7.905, 24.58], [5.059, 6.778, 23.629], [2.402, 9.2, 17.135], [9.002, 10.333, 22.514], [0.626, 3.714, 22.516], [1.102, 8.81, 24.469], [5.909, 2.308, 22.608], [8.876, 0.446, 19.012], [-0.252, 7.084, 24.229], [0.845, 6.973, 22.53], [1.161, 2.018, 20.87], [2.792, 5.335, 18.989], [6.975, 2.673, 17.59], [1.014, 5.189, 24.538], [2.725, 1.984, 19.395], [9.218, 3.582, 18.916], [3.78, 1.619, 21.036], [0.873, 7.915, 16.584], [4.942, 9.242, 16.325], [7.841, 5.401, 22.77], [2.809, 9.711, 12.699], [-0.05, 3.748, 20.563], [-0.713, 8.86, 20.448], [0.141, 7.009, 20.432], [2.145, 5.334, 22.83], [-0.367, 3.546, 24.21], [1.979, 8.275, 20.892], [7.504, 8.701, 23.176], [9.017, 1.581, 24.497], [2.711, 8.923, 19.095], [9.347, 5.329, 21.106], [6.809, 9.049, 21.028], [6.501, 10.495, 23.173], [-0.037, 3.298, 17.228], [9.038, 5.372, 24.55], [6.463, 1.055, 20.463], [4.518, 8.549, 22.392], [6.534, 6.905, 22.135], [1.261, 7.139, 18.585], [3.063, 6.925, 23.891], [3.429, 10.682, 23.077], [5.729, 10.107, 13.865], [3.829, 6.997, 19.166], [7.57, 2.258, 19.523], [1.507, 10.583, 19.483], [1.318, 3.51, 18.747], [-0.191, 10.431, 24.103], [7.418, 3.101, 14.819], [8.492, 3.488, 13.525], [3.227, 4.584, 14.378], [8.928, 10.581, 17.195], [3.783, 3.838, 19.839], [4.391, 9.448, 20.011], [6.514, 7.165, 19.193], [3.437, 4.522, 17.202], [-0.565, 7.045, 15.389], [7.624, 9.276, 17.587], [2.865, 6.868, 13.715], [2.047, 3.046, 13.015], [2.421, 0.95, 14.729], [9.263, 4.743, 16.553], [6.722, 1.965, 15.993], [-0.437, 9.365, 16.733], [1.568, 10.134, 13.909], [10.5, 10.404, 13.201], [1.475, 5.3, 20.63], [7.516, 5.344, 18.225], [-0.516, 1.514, 16.865], [6.756, 8.687, 15.345]]}, "run_times": ["melt and quench of 2 cells with the learned potential PET-MAD, 64 runs (166 atoms): 2,904 to 7,029 s each on 4 vCPUs (AMD EPYC, Intel Xeon).", "r²SCAN relaxation, 128 runs (166 atoms): 100 to 1,535 s each on 16 vCPUs (AMD EPYC, Intel Xeon).", "HSE06 single point, 4 runs (166 atoms): 404 to 807 s each on 16 vCPUs (AMD EPYC, Intel Xeon)."]}